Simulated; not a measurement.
{"formula": "KNaTl2Br8", "space_group": "I-4", "property": "refractive index and optical absorption", "method": {"name": "r²SCAN+rVV10 by independent particles, moved to HSE06's gap, without excitons, local fields, phonons or spin–orbit coupling", "program": "dft", "known_error": "In our tests on 54 crystals with direct gaps over 1.2 eV, it missed the refractive index measured below the gap by 3% on average, while Abbe numbers were about a quarter too high, and absorption near the edge was often only half the measured."}, "notes": ["If p, d or f levels of Tl form a band edge, spin–orbit coupling mixes them, which can shrink the spread between polarisations.", "The onsets share the error of HSE06's gap. In our tests on 150 semiconductors to which it gave 1 to 4 eV, HSE06 missed the measured gap by 0.3 eV on average, and was up to about 1 eV too narrow in ionic ones.", "The remaining notes are on the crystal's structure and ground state.", "The gap of a halide in r²SCAN+rVV10 is typically 25 to 35% too narrow, by our tests."], "caution": "Some of these results are doubtful; see the notes after them.", "structure": {"cell": {"a": 7.05, "c": 15.859}, "sites": [["K", "2a", 0, 0, 0], ["Na", "2c", 0, 0.5, 0.25], ["Tl", "2b", 0, 0, 0.5], ["Tl", "2d", 0, 0.5, 0.75], ["Br", "8g", 0.1728, 0.2555, 0.4095], ["Br", "8g", 0.1825, 0.7634, 0.833]], "relaxed_in": "r²SCAN+rVV10", "starting_structure": "a calculated one from the Alexandria database"}, "values": {"refractive_index_at_long_wavelengths": 2.0, "electronic_permittivity": 4.0, "refractive_index_at_589_nm": 2.15, "refractive_index_at_589_nm_by_polarisation": {"across c": 2.18, "along c": 2.08}, "birefringence_at_long_wavelengths": 0.077, "birefringence_at_589_nm": 0.106, "abbe_number": null, "onset_of_direct_absorption_at_1_per_μm_eV": 2.55, "onset_above_band_gap_eV": 0.03, "onset_of_direct_absorption_at_10_per_μm_eV": 3.2, "direct_absorption_at_589_nm_per_μm": 0, "efficiency_of_an_ideal_solar_cell_0.5_μm_thick_by_direct_absorption_percent": 11.2}, "ground_state": {"method": "r²SCAN+rVV10", "program": "dft", "energy_above_hull_meV_per_atom": 16, "magnetic_order": "none"}, "notes_on_the_results": {"notes": ["Every transition is moved up by 0.72 eV, which makes the least direct gap 2.52 eV, as in HSE06. That is also its band gap.", "The transition across r²SCAN+rVV10's least direct gap, at Γ, is allowed: its Kane energy 2|p|²/m is 1.19 eV, as a mean over polarisations (1.8 across c and 0.00 along c). That is summed over the 2 transitions within about 0.03 eV of the lowest.", "Some polarisation reaches 1 per μm at 2.53 eV, and at 2.77 eV all of them do, a spread of 0.23 eV. By axis, it is first reached at 2.53 eV across c and 2.77 eV along c.", "Up to 10 eV, the mean ε₂, smoothed by 0.1 eV, has peaks of 4.5 at 3.7 eV, 2.4 at 4.9 eV and 4.7 at 8.1 eV.", "The mean index rises by 0.2204 from 656 to 486 nm, for an Abbe number of 5.2, which doesn't count, since the crystal absorbs at or near those wavelengths.", "Sunlight (AM1.5G) offers 6.0 mA/cm² above the band gap of 2.52 eV, of which a film 500 nm thick on a mirror, with no reflection at its front, absorbs 5.5. With only the radiative loss of a perfect absorber with that gap, a film's efficiency would be 11.2%.", "Spin–orbit coupling, which is left out, narrows the least direct gap by 0.11 eV, and may move the onsets by as much."]}, "run_times": {"this_property": ["HSE06 single point with band energies (12 atoms, 32 k-points, bands at 3 k-points): 21 s on 16 vCPUs (Intel Xeon).", "r²SCAN+rVV10 single point with independent-particle optics (12 atoms, 4×4×4 k-mesh, 119 bands, k·p interpolation between the k-points): 90 s on 4 vCPUs (Intel Xeon).", "r²SCAN+rVV10 single point with independent-particle optics (12 atoms, 4×4×4 k-mesh, 1 k-point for the optics, 24 empty bands): 76 s on 4 vCPUs (Intel Xeon).", "Together these used 17 vCPU-minutes."]}}